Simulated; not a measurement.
{"formula": "CaAu2Al3", "space_group": "C2/m", "property": "Mössbauer parameters", "of": {"nucleus": "197Au"}, "method": {"name": "r²SCAN", "program": "dft", "known_error": "Those of linear gold(I) were 11 to 38% too small, and those of square-planar gold(III) up to 1.9 mm/s off, most of all where the measured one is near zero."}, "notes": ["Spin–orbit coupling is left out, which can move the gradients at and beside Au. In our tests it moved some heavy elements' by next to nothing, and Bi's in Bi₂Se₃ by over half.", "The line was fitted to shifts from −1.47 to +2.45 mm/s, so one outside that range may be further off."], "caution": "Some of these results are doubtful; see the notes after them.", "structure": {"cell": {"a": 16.853, "b": 4.203, "c": 10.328, "beta": 107.34}, "sites": [["Ca", "2a", 0, 0, 0], ["Ca", "4i", 0.1563, 0, 0.7042], ["Au", "4i", 0.1998, 0, 0.1284], ["Au", "4i", 0.3578, 0, 0.5432], ["Au", "4i", 0.4725, 0, 0.2174], ["Al", "2d", 0, 0.5, 0.5], ["Al", "4i", 0.0415, 0, 0.3595], ["Al", "4i", 0.2125, 0, 0.3863], ["Al", "4i", 0.3272, 0, 0.0339], ["Al", "4i", 0.3719, 0, 0.7998]], "relaxed_in": "r²SCAN", "starting_structure": "a calculated one from the Alexandria database"}, "values": {"sites": {"Au1": {"isomer_shift_mm_per_s": null, "quadrupole_splitting_mm_per_s": 1.16, "Vzz_1e21_V_per_m2": 9.95, "asymmetry": 0.78, "Vzz_axis": "at 55° to its shortest bond (to Al)"}, "Au2": {"isomer_shift_mm_per_s": null, "quadrupole_splitting_mm_per_s": 0.89, "Vzz_1e21_V_per_m2": 8.39, "asymmetry": 0.16, "Vzz_axis": "at 21° to its shortest bond (to Al)"}, "Au3": {"isomer_shift_mm_per_s": null, "quadrupole_splitting_mm_per_s": -0.92, "Vzz_1e21_V_per_m2": -8.66, "asymmetry": 0.04, "Vzz_axis": "towards a neighbouring Al"}}}, "ground_state": {"method": "r²SCAN", "program": "dft", "energy_above_hull_meV_per_atom": 23, "magnetic_order": "none"}, "notes_on_the_results": {"notes": ["The parameters are for atoms at rest. Velocities are for the γ ray of 77.3 keV. The splitting has the sign of eQVzz, for the ground level's tabulated quadrupole moment Q of +547 mb (Stone, IAEA, INDC(NDS)-0833, 2021). A site's number counts its element's sites in the structure's order.", "At Au1 the isomer shift comes out as +5.30 mm/s.", "At Au1, a coarser mesh of k-points changes the quadrupole splitting by 0.07 mm/s.", "At Au2 the isomer shift comes out as +5.48 mm/s.", "At Au2, a coarser mesh of k-points changes the quadrupole splitting by 0.08 mm/s.", "At Au3 the isomer shift comes out as +5.21 mm/s.", "By Löwdin's projections in the DFT code, Au1's d orbitals hold 9.56 electrons, and dxy + dx²−y² − (dxz + dyz)/2 − dz² is −0.06, with z along the axis of Vzz; Au2's d orbitals hold 9.53 electrons, and dxy + dx²−y² − (dxz + dyz)/2 − dz² is −0.02, with z along the axis of Vzz; Au3's d orbitals hold 9.59 electrons, and dxy + dx²−y² − (dxz + dyz)/2 − dz² is 0.00, with z along the axis of Vzz. These counts move charge from anions to cations, so they compare only between sites with like neighbours, and to about 0.03 electron. A positive imbalance makes Vzz more positive, but uneven p orbitals, which aren't counted, often outweigh it.", "The isomer shift is against a source in Pt, from the density at the nucleus by a straight line that is fitted to the measured shifts of 12 sites. It misses those by nearly a fifth of their range, so the shift isn't given as a value."]}, "run_times": {"this_property": ["r²SCAN single point with electric field gradients (18 atoms, 648 k-points): 88 s on 16 vCPUs (Intel Xeon).", "r²SCAN single point with electric field gradients on a coarser k-mesh as a check (18 atoms, 288 k-points): 2.3 min on 4 vCPUs (Intel Xeon).", "r²SCAN single point (18 atoms, 288 k-points): 25 s on 16 vCPUs (AMD EPYC).", "Together these used 39 vCPU-minutes."]}}